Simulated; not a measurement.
{"step": "cyclo[CH(SiH)CHCHCHCH]* → cyclo[CH(Si)CHCHCHCH]* + H*", "face": "tetragonal MoSi₂(110)", "about": "Part of a network of reactions for the thermal atomic layer deposition of MoSi2 on itself. The slab was cut from the crystal at rev-vdW-DF2's lattice (a = 3.215, c = 7.867 Å), and is 6.8 Å thick, with its lowest 50% of atoms held and Mo and Si outermost. In rev-vdW-DF2 its surface energy is 8% above that of the lowest face that was tried, (112), at chemical potentials midway between those of the film's equilibria with its two neighbouring solids. In rev-vdW-DF2's tests of this slab with Cl, CO and an adatom, a finer k-mesh than the energies' moved an energy of adsorption by up to 0.005 eV (0.2%), a wider cell (where the site was the same) by 0.007 eV (0.3%), and more held layers by 0.04 eV (2.1%), where the percentages are of those energies' mean size. The film is taken to be this form of the crystal, though it may grow in another, or be amorphous.", "method": "Plane-wave PAW DFT in our DFT code. rev-vdW-DF2 made the structures and vibrations, from starts that learned potentials proposed, and r²SCAN+rVV10, optB88-vdW and RPBE are single points on those structures. optB88-vdW is close kin to rev-vdW-DF2, so their agreement shows little, and RPBE has no dispersion, so it binds large fragments too weakly. A star marks what is adsorbed. Each fragment is alone in its cell on a clean face, where a film that grows is crowded and rough. Energies are electronic, with no zero-point energy unless they say so. The slab is Mo28Si56, with its lowest 42 atoms held, in a cell of 1.25 nm² by 25 Å, with a dipole correction. Its k-mesh is 2×2 shifted for structures and 3×3 for energies, which are extrapolated from a Gaussian smearing of 0.2 eV. Each energy had a search for lower electronic states. rev-vdW-DF2's also tested for a magnet, and the other methods have spin only where it found one. Wavenumbers are with the slab held still, so by the reduced mass the stretch of a bond to one of its atoms is too low, by up to about half where that atom is much the lighter. Reactants and products are each at their lowest found, and apart, from runs that aren't among those timed here. Atoms count as bonded within 1.22 times the sum of their covalent radii plus 0.1 Å, and hollows of different stacking aren't told apart.", "search": "The learned potential PET-MAD began 18 scans and 40 guesses with the bonds half made, and refined the lowest, which it also tried at 24 other places. Another learned potential climbed from 32 copies of the lowest tops. DFT tried 4 of the lowest paths, and a lower one may exist. Moves between sites and conformers are taken to be faster than the step. One calculator jumped between all these structures, which is the likely cause of any warning on its trajectory's energy.", "known_errors": ["Against 15 barriers of small molecules on Ru, Rh, Ir and NiAl, derived from measurements (three are those of functionals that match molecular beams, one of them RPBE), the mean absolute error was 0.41 eV (46% of the mean size) in rev-vdW-DF2, 0.50 (55%) in r²SCAN+rVV10, 0.35 (39%) in optB88-vdW and 0.16 (18%) in RPBE. On average rev-vdW-DF2 put the 7 from the gas 0.56 eV (77%) too low, the 5 splittings on the surface 0.29 eV (31%) too low and the 3 recombinations 0.28 eV (22%) too high. In rev-vdW-DF2, 29 differences between them of over 0.2 eV (0.87 on average) were 58% off, and 86% had the right sign. So rev-vdW-DF2 missed our pass mark (0.2 eV and 25%, with differences under 50% off and 85% right in sign). RPBE met it. Trends between faces are barely tested. No measured case had a halogen, a precursor or a large ligand, or was on Mo or a silicide.", "A random 162 steps were searched again on PET-MAD alone, about three times as hard and from another seed. In rev-vdW-DF2 its top was over 0.1 eV lower (about 14% of a typical barrier) in 24, and that much higher in 11. Only 10 of the lower ones were converged saddles that lead to the products, and those were at most 0.5 eV lower.", "As a test of the program alone, VASP made r²SCAN+rVV10 single points on the same structures for 1099 steps of smaller fragments without spin. Its barriers differed from our DFT code's by a mean 0.004 eV (0.6% of their mean size), and by at most 0.03."], "outcome": "The top is a saddle that was converged on DFT's forces, with a negative curvature along its mode. DFT relaxations from its two sides gave the structures before and after it. Those could stop at 0.05 eV/Å, so either may be a shelf and no true minimum.", "top_above_the_reactants_eV": {"rev-vdW-DF2": 0.61, "r²SCAN+rVV10": 0.67, "optB88-vdW": 0.57, "RPBE": 0.48, "range": "0.19 eV, 33% of their mean size (0.10 eV without RPBE)"}, "reaction_energy_eV": {"rev-vdW-DF2": 0.39, "r²SCAN+rVV10": 0.4, "optB88-vdW": 0.31, "RPBE": 0.09, "range": "0.31 eV, 104% of their mean size (0.09 eV without RPBE)", "signs": "agree"}, "rates": {"about": "By transition-state theory, at kT/h over the highest in free energy of the top and the two sides, with no tunnelling, diffusion or count of equivalent paths. Where two fragments meet, a constant is per site, and is to be multiplied by both coverages. The adsorbate's atoms vibrate harmonically on a rigid slab, with imaginary modes and those under 50 cm⁻¹ raised to that, which understates the entropy of what is loosely bound.", "°C": [200, 300, 400], "forward": {"rev-vdW-DF2_zero_point_change_to_the_top_eV": -0.06, "rev-vdW-DF2_prefactor_over_the_top_at_300_°C_per_s": "7.2e+13", "log10_rate_constant_per_s": {"rev-vdW-DF2": [7.9, 9.0, 9.8], "r²SCAN+rVV10": [7.3, 8.5, 9.4], "optB88-vdW": [8.3, 9.3, 10.1], "RPBE": [9.3, 10.2, 10.8], "range": [2.0, 1.7, 1.4], "range_without_RPBE": [1.0, 0.8, 0.7]}}, "backward": {"rev-vdW-DF2_zero_point_change_to_the_top_eV": -0.02, "rev-vdW-DF2_prefactor_over_the_top_at_300_°C_per_s": "1.6e+12", "log10_rate_constant_per_s": {"rev-vdW-DF2": [10.1, 10.5, 10.8], "r²SCAN+rVV10": [9.6, 10.0, 10.4], "optB88-vdW": [9.6, 10.1, 10.4], "RPBE": [8.4, 9.1, 9.5], "range": [1.7, 1.4, 1.3], "range_without_RPBE": [0.5, 0.5, 0.4]}}}, "in_rev-vdW-DF2": {"apart": {"cyclo[CH(SiH)CHCHCHCH]*": "Si to 1 Mo and 1 Si; C to 1 Si (×2); C to 1 Mo (×2)", "H*": "H to 1 Mo", "cyclo[CH(Si)CHCHCHCH]*": "Si to 2 Mo and 2 Si; C to 1 Mo (×2)"}, "along_the_path": {"before": {"eV_against_the_top_on_the_structures_mesh": -0.01, "parting_Si1–H2_Å": 1.81, "bonded": "Si to 2 Mo and 2 Si; H to 1 Mo; C to 1 Mo (×2)"}, "top": {"eV_against_the_top_on_the_structures_mesh": 0.0, "parting_Si1–H2_Å": 2.07, "bonded": "Si to 2 Mo and 2 Si; H to 1 Mo; C to 1 Mo (×2)"}, "after": {"eV_against_the_top_on_the_structures_mesh": -0.06, "parting_Si1–H2_Å": 2.92, "bonded": "Si to 2 Mo and 2 Si; H to 1 Mo; C to 1 Mo (×2)"}}, "at_the_top": {"bonds_to_the_slab_Å": {"Si1–Si(s)": [2.25, 2.36], "Si1–Mo(s)": [2.76, 2.77], "H2–Mo(s)": [1.8], "C9–Mo(s)": [2.41], "C11–Mo(s)": [2.56]}, "own_bonds_Å": {"Si1–C3": 2.03, "C3–C5": 1.49, "C5–C7": 1.36, "C7–C9": 1.46, "C3–C11": 1.52, "C9–C11": 1.42}, "bader_charge_e": -0.34, "bader_charges_e": {"Si1": 0.68, "C3": -0.46, "C5": -0.04, "C7": -0.05, "C9": -0.17, "C11": -0.15}, "work_function_eV": {"clean": 4.45, "with_it": 4.2}, "d_band_centre_of_the_bonded_atoms_when_clean_eV": -0.11, "largest_move_of_a_slab_atom_Å": 0.31, "wavenumbers_cm-1": "289i 87 108 136 162 182 243 291 333 392 481 548 628 717 733 769 793 833 897 923 957 978 1016 1042 1090 1180 1239 1327 1346 1506 1557 2946 3075 3088 3097 3125", "structure_Å": "Si1 0.00 0.00 1.62; H2 -2.02 -0.43 1.76; C3 0.43 -1.54 2.87; H4 0.81 -1.01 3.76; C5 -0.73 -2.42 3.16; H6 -1.70 -2.05 3.50; C7 -0.44 -3.71 2.87; H8 -1.12 -4.56 2.97; C9 0.94 -3.82 2.38; H10 1.56 -4.70 2.58; C11 1.47 -2.50 2.33; H12 2.53 -2.30 2.50; Si(s) -0.56 1.67 0.06; Si(s) 0.32 -1.25 -0.23; Mo(s) -2.16 -0.54 -0.03; Mo(s) 2.00 0.92 -0.05; Mo(s) 1.22 -3.54 0.00"}}, "run_times": ["a search for a fragment's poses with the learned potential PET-MAD (96 atoms): 743 s on 16 vCPUs (AMD EPYC).", "a search for a step's saddles with the learned potential PET-MAD (96 atoms): 1,025 s on 16 vCPUs (AMD EPYC).", "rev-vdW-DF2 search for a saddle and its ends in our DFT code, with the learned potential PET-MAD choosing the steps (96 atoms): 544 s on 16 vCPUs (AMD EPYC).", "rev-vdW-DF2 relaxation of a slab in our DFT code (84 atoms): 23 s on 16 vCPUs (AMD EPYC).", "rev-vdW-DF2 single point on a slab in our DFT code, with a search for lower electronic states, 3 runs (84 to 96 atoms): 23 to 851 s each on 16 vCPUs (AMD EPYC, Intel Xeon).", "r²SCAN+rVV10 single point on a slab in our DFT code, with a search for lower electronic states, 2 runs (84 to 96 atoms): 89 to 223 s each on 16 vCPUs (AMD EPYC, Intel Xeon).", "optB88-vdW single point on a slab in our DFT code, with a search for lower electronic states, 2 runs (84 to 96 atoms): 34 to 55 s each on 16 vCPUs (AMD EPYC).", "RPBE single point on a slab in our DFT code, with a search for lower electronic states, 2 runs (84 to 96 atoms): 34 to 37 s each on 16 vCPUs (AMD EPYC).", "searches for saddles and their ends with a learned potential, and not DFT (96 atoms): 22 s on one shared H100.", "rev-vdW-DF2 force constants of an adsorbate by finite differences in our DFT code, 2 runs (96 atoms): 901 to 2,183 s each on 16 vCPUs (Intel Xeon)."]}